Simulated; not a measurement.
{"material": "R32 Ni₃S₂(10-11) on Fm-3m ZrN(100)", "family": "joints between two conductors", "design": {"substrate": "ZrN", "film": "Ni3S2", "fit": 1}, "method": "One abrupt interface between two stoichiometric slabs in vacuum, at 0 K, with the film strained to the substrate. Indices are on the axes of each space group's standard setting. Each crystal was relaxed beforehand in r²SCAN+rVV10 in VASP. The learned potential PET-MAD ranked its faces and endings, and with D3 chose the arrangement, and but for magnetic metals and some other magnets set the film's thinning and inner displacements and each slab's far face, which DFT holds as they are. r²SCAN+rVV10 in our DFT code (PAW, 480 eV, dipole correction) relaxed up to 6 Å on each side of the interface, and the same atoms of each slab alone, for up to three pairs of endings. The values are those of the pair with the highest work of separation less the cost of its two cuts, which is the potential's less what the bare slabs gain in DFT.", "check_against_measurements": {"summary": "The works were compared with published values for 30 pairs. The 6 pairs of solid elements, whose values rest on estimated surface energies, were 0.27 J/m² off (root mean square), but the 24 of a metal on a carbide, nitride or boride, mostly measured as liquid drops and then raised by 28% (the median by which the solid metals' calculated surface energies exceed their liquids' measured surface tensions), were 1.3 J/m² too high on average, and their differences hardly beat predicting none (1.15 against 1.26 J/m²). The work functions of 41 faces, nearly all of elements, were 0.31 eV off, and 0.11 eV too low on average. Works between other compounds, and the distance, are unchecked. About a fifth of the library was added after this comparison: most of its magnets, ordered alloys and semimetals, every crystal of over 24 atoms, and those with Pr, Nd or a noble gas.", "properties": {"work of separation": {"bar": "missed, with an error in a change of 1.18 J/m², against a bar of 0.45 and 1.44 for predicting no change", "least_change_taken_as_resolved": "1.45 J/m²"}, "contact potential": {"bar": "missed, with an error in a change of 0.41 eV, against a bar of 0.30 and 0.82 for predicting no change", "least_change_taken_as_resolved": "0.45 eV"}}}, "warnings": ["Nothing tests how far the two crystals would react in time, or whether this interface could be grown. Other faces, endings or oxygen contents can give very different values."], "substrate": {"formula": "ZrN", "space_group": "Fm-3m", "lattice_lengths_A": [4.58, 4.58, 4.58], "face": "(100)", "cells_in_the_ending": 1, "outer_planes_before_relaxing": "ZrN, ZrN at 2.3 Å", "on_the_relaxed_bare_face": "each element's outermost atom lies at a depth of 0.0 Å for N and 0.2 Å for Zr", "bare_work_function_eV": 2.15}, "film": {"formula": "Ni3S2", "space_group": "R32", "lattice_lengths_A": [5.659, 5.659, 7.032], "face": "(10-11)", "cells_in_the_ending": 1, "outer_planes_before_relaxing": "NiS, Ni at 1.0 Å, NiS at 2.0 Å", "on_the_relaxed_bare_face": "each element's outermost atom lies at a depth of 0.0 Å for S and 0.1 Å for Ni", "note": "The lattice lengths are the unstrained crystal's, and the bare levels the strained film's.", "bare_work_function_eV": 4.68}, "fit": "5 cells of Ni₃S₂(10-11) on 8 of ZrN(100), with [11-2-3] along [001], in 83.9 Å² and 171 atoms; the film is strained by +2.4% and +1.4% in the plane and −1.8% along its normal", "values": {"work_of_separation_J_per_m2": 1.96, "shortest_distance_across_A": 1.94, "contact_potential_eV": 2.54}, "standard_errors": {}, "definitions": {"work_of_separation_J_per_m2": "The energy to part the interface into two relaxed slabs, with the film still strained.", "shortest_distance_across_A": "The shortest distance between an atom of the substrate and one of the film.", "contact_potential_eV": "The film's work function less the substrate's, on the bare faces that join."}, "search": ["the learned potential PET-MAD, with D3's dispersion, relaxed 32 placings, and has a work of separation of 1.78 J/m² for this one", "ZrN ends, before relaxing and in one cell of its face, in ZrN, ZrN at 2.3 Å", "Ni₃S₂ ends, before relaxing and in one cell of its face, in NiS, Ni at 1.0 Å, NiS at 2.0 Å", "Ni₃S₂ is chiral, and the search may have laid it in either hand"], "other_endings": [], "bonding": "shortest distance across 1.94 Å (Ni–N, the film's atom first); contacts within 1.17 times their covalent radii and 0.7 Å of both atoms' shortest: Ni–N 2.4 per nm² at 1.94–2.01 Å, S–Zr 8.3 per nm² at 2.54–2.91 Å, Ni–Zr 8.3 per nm² at 2.59–3.19 Å", "structure": {"cell_A": [[6.477, 6.477, 0.0], [-6.477, 6.477, 0.0], [0.0, 0.0, 38.4]], "symbols": "Zr N Zr N Zr N Zr N Zr N Zr N Zr N Zr N Zr N Zr N Zr N Zr N Zr N Zr N Zr N Zr N Zr N Zr N Zr N Zr N Zr N Zr N Zr N Zr N Zr N Zr N Zr N Zr N Zr N Zr N Zr N Zr N Zr N Zr N Zr N Zr N Zr N Zr N Zr N Zr N Zr N Zr N Zr N Zr N Zr N Zr N Zr N Zr N Ni S Ni S Ni Ni S Ni S Ni Ni S Ni S Ni Ni S Ni S Ni Ni S Ni S Ni Ni S Ni S Ni Ni S Ni S Ni Ni S Ni S Ni Ni S Ni S Ni Ni S Ni S Ni Ni S Ni S Ni Ni S Ni S Ni Ni S Ni S Ni Ni S Ni S Ni Ni S Ni S Ni", "substrate_atoms": 96, "positions_from_the_learned_potential_A": [[-1.62, 4.86, 7.48], [-3.23, 6.48, 7.28], [3.24, 9.71, 9.66], [-1.62, 4.86, 9.63], [-1.62, 4.86, 11.94], [-0.0, 3.24, 11.94], [-3.24, 3.24, 14.23], [-1.62, 4.86, 14.23], [-1.63, 4.87, 16.49], [3.25, 9.7, 16.57], [3.22, 9.69, 18.81], [-1.68, 4.89, 18.61], [-1.62, 8.1, 7.48], [-3.23, 9.72, 7.28], [-3.24, 6.48, 9.66], [-1.62, 8.1, 9.63], [-1.62, 8.1, 11.94], [-0.0, 6.48, 11.94], [-3.24, 6.48, 14.23], [-1.62, 8.1, 14.23], [-1.64, 8.09, 16.55], [-3.25, 6.49, 16.63], [-3.25, 6.42, 19.01], [-1.63, 8.08, 18.82], [-4.86, 8.1, 7.48], [0.0, 3.24, 7.28], [-0.0, 12.95, 9.66], [-4.86, 8.1, 9.63], [1.62, 1.62, 11.94], [-3.24, 6.48, 11.94], [0.0, 0.0, 14.23], [1.62, 1.62, 14.23], [1.62, 1.63, 16.55], [-6.46, 6.47, 16.63], [-6.45, 6.46, 19.02], [1.6, 1.67, 18.81], [1.62, 4.86, 7.48], [0.0, 6.48, 7.28], [-0.0, 3.24, 9.66], [1.62, 4.86, 9.63], [1.62, 4.86, 11.94], [3.24, 3.24, 11.94], [0.0, 3.24, 14.23], [1.62, 4.86, 14.23], [1.62, 4.86, 16.52], [0.0, 3.25, 16.62], [-0.1, 3.28, 18.98], [1.6, 4.87, 18.71], [1.62, 8.1, 7.48], [0.0, 9.72, 7.28], [-0.0, 6.48, 9.66], [1.62, 8.1, 9.63], [1.62, 8.1, 11.94], [3.24, 6.48, 11.94], [0.0, 6.48, 14.23], [1.62, 8.1, 14.23], [1.6, 8.08, 16.51], [-0.01, 6.48, 16.63], [0.03, 6.42, 18.9], [1.64, 8.07, 18.71], [-4.86, 4.86, 7.48], [-6.47, 6.48, 7.28], [-0.0, 9.71, 9.66], [-4.86, 4.86, 9.63], [1.62, 11.34, 11.94], [3.24, 9.72, 11.94], [-0.0, 9.72, 14.23], [1.62, 11.34, 14.23], [1.61, 11.35, 16.51], [-0.0, 9.7, 16.6], [0.02, 9.72, 18.94], [1.66, 11.26, 18.67], [-1.62, 11.34, 7.48], [3.24, 6.48, 7.28], [-3.24, 9.71, 9.66], [-1.62, 11.33, 9.63], [4.86, 4.86, 11.94], [-0.0, 9.72, 11.94], [3.24, 3.24, 14.23], [4.86, 4.86, 14.23], [-1.6, 11.33, 16.52], [3.24, 3.24, 16.6], [3.22, 3.3, 18.9], [4.86, 4.87, 18.76], [-1.62, 1.62, 7.48], [-3.23, 3.24, 7.28], [3.24, 6.48, 9.66], [-1.62, 1.62, 9.63], [4.86, 8.1, 11.94], [6.48, 6.48, 11.94], [3.24, 6.48, 14.23], [4.86, 8.1, 14.23], [-1.59, 1.61, 16.5], [3.25, 6.48, 16.58], [3.29, 6.52, 18.85], [-1.55, 1.62, 18.64], [1.25, 11.63, 31.0], [-3.56, 3.73, 31.12], [2.22, 8.25, 30.17], [0.24, 8.9, 29.17], [-2.71, 3.37, 29.08], [-5.2, 5.36, 27.19], [-3.61, 3.76, 27.13], [2.24, 8.29, 26.18], [0.27, 8.95, 25.22], [-2.61, 3.42, 25.19], [-5.01, 5.44, 23.29], [-3.43, 3.84, 23.17], [2.3, 8.37, 22.29], [0.4, 9.15, 21.39], [0.09, 11.27, 21.34], [-0.04, 7.74, 31.0], [1.63, 6.32, 31.12], [0.92, 4.37, 30.17], [-1.05, 5.01, 29.17], [2.47, 5.96, 29.08], [-0.02, 7.95, 27.19], [1.57, 6.35, 27.13], [0.94, 4.41, 26.18], [-1.0, 5.08, 25.24], [2.57, 6.0, 25.18], [-0.0, 7.98, 23.21], [1.56, 6.43, 23.28], [1.03, 4.27, 22.27], [-0.76, 4.79, 21.2], [-1.53, 7.81, 20.74], [-1.34, 3.85, 31.0], [0.33, 2.44, 31.12], [-0.37, 0.48, 30.17], [4.13, 7.6, 29.17], [1.17, 2.07, 29.08], [-1.32, 4.06, 27.19], [0.28, 2.46, 27.13], [-0.35, 0.52, 26.18], [4.19, 7.67, 25.27], [1.29, 2.1, 25.18], [-1.18, 4.06, 23.33], [0.38, 2.4, 23.19], [-0.27, 0.62, 22.02], [4.11, 7.51, 21.26], [-2.34, 3.24, 21.3], [3.85, 6.44, 31.0], [-0.96, 11.5, 31.12], [-1.67, 9.55, 30.17], [2.83, 3.72, 29.17], [-0.12, 11.14, 29.08], [3.87, 6.65, 27.19], [-1.02, 11.53, 27.13], [-1.65, 9.59, 26.18], [2.88, 3.73, 25.2], [0.01, 11.2, 25.17], [3.97, 6.74, 23.32], [-0.91, 11.68, 23.25], [-1.58, 9.74, 22.28], [2.99, 3.86, 21.39], [2.55, 5.97, 21.45], [2.55, 2.56, 31.0], [-2.26, 7.62, 31.12], [-2.96, 5.66, 30.17], [-4.94, 6.31, 29.17], [-1.42, 7.26, 29.08], [2.57, 2.77, 27.19], [-2.32, 7.65, 27.13], [-2.94, 5.7, 26.18], [-4.86, 6.36, 25.25], [-1.33, 7.3, 25.15], [2.64, 2.66, 23.19], [-2.18, 7.62, 23.01], [-2.7, 5.71, 21.87], [-4.78, 6.28, 21.24], [1.62, 2.03, 20.79]], "relaxed_positions_A": [[-1.62, 4.86, 7.48], [-3.23, 6.48, 7.28], [3.24, 9.71, 9.66], [-1.62, 4.86, 9.63], [-1.62, 4.86, 11.94], [0.0, 3.24, 11.94], [-3.24, 3.24, 14.23], [-1.62, 4.86, 14.23], [-1.63, 4.87, 16.51], [3.24, 9.7, 16.59], [3.22, 9.69, 18.88], [-1.68, 4.89, 18.61], [-1.62, 8.1, 7.48], [-3.23, 9.72, 7.28], [-3.24, 6.48, 9.66], [-1.62, 8.1, 9.63], [-1.62, 8.1, 11.94], [0.0, 6.48, 11.94], [-3.24, 6.48, 14.23], [-1.62, 8.1, 14.23], [-1.64, 8.08, 16.56], [-3.25, 6.48, 16.63], [-3.26, 6.43, 19.04], [-1.64, 8.07, 18.82], [-4.86, 8.1, 7.48], [0.0, 3.24, 7.28], [-0.0, 12.95, 9.66], [-4.86, 8.1, 9.63], [1.62, 1.62, 11.94], [-3.24, 6.48, 11.94], [0.0, 0.0, 14.23], [1.62, 1.62, 14.23], [1.61, 1.62, 16.55], [-6.47, 6.47, 16.64], [-6.47, 6.46, 19.08], [1.6, 1.67, 18.82], [1.62, 4.86, 7.48], [0.0, 6.48, 7.28], [-0.0, 3.24, 9.66], [1.62, 4.86, 9.63], [1.62, 4.86, 11.94], [3.24, 3.24, 11.94], [0.0, 3.24, 14.23], [1.62, 4.86, 14.23], [1.61, 4.85, 16.52], [-0.01, 3.24, 16.61], [-0.1, 3.27, 19.02], [1.59, 4.85, 18.7], [1.62, 8.1, 7.48], [0.0, 9.72, 7.28], [-0.0, 6.48, 9.66], [1.62, 8.1, 9.63], [1.62, 8.1, 11.94], [3.24, 6.48, 11.94], [0.0, 6.48, 14.23], [1.62, 8.1, 14.23], [1.61, 8.08, 16.51], [-0.0, 6.48, 16.64], [0.03, 6.41, 18.93], [1.64, 8.07, 18.72], [-4.86, 4.86, 7.48], [-6.47, 6.48, 7.28], [-0.0, 9.71, 9.66], [-4.86, 4.86, 9.63], [1.62, 11.34, 11.94], [3.24, 9.72, 11.94], [0.0, 9.72, 14.23], [1.62, 11.34, 14.23], [1.61, 11.35, 16.52], [-0.0, 9.7, 16.61], [0.01, 9.72, 18.94], [1.65, 11.27, 18.68], [-1.62, 11.34, 7.48], [3.24, 6.48, 7.28], [-3.24, 9.71, 9.66], [-1.62, 11.33, 9.63], [4.86, 4.86, 11.94], [0.0, 9.72, 11.94], [3.24, 3.24, 14.23], [4.86, 4.86, 14.23], [-1.6, 11.33, 16.52], [3.24, 3.24, 16.61], [3.21, 3.25, 18.91], [4.85, 4.87, 18.74], [-1.62, 1.62, 7.48], [-3.23, 3.24, 7.28], [3.24, 6.48, 9.66], [-1.62, 1.62, 9.63], [4.86, 8.1, 11.94], [6.48, 6.48, 11.94], [3.24, 6.48, 14.23], [4.86, 8.1, 14.23], [-1.59, 1.61, 16.51], [3.24, 6.47, 16.59], [3.28, 6.49, 18.88], [-1.56, 1.63, 18.64], [1.29, 11.67, 31.02], [-3.52, 3.77, 31.14], [2.26, 8.29, 30.19], [0.28, 8.94, 29.19], [-2.68, 3.41, 29.1], [-5.17, 5.4, 27.21], [-3.57, 3.8, 27.15], [2.27, 8.34, 26.2], [0.3, 8.98, 25.23], [-2.56, 3.46, 25.21], [-5.0, 5.43, 23.31], [-3.41, 3.84, 23.2], [2.33, 8.38, 22.28], [0.43, 9.15, 21.39], [0.1, 11.27, 21.37], [-0.0, 7.78, 31.02], [1.66, 6.36, 31.14], [0.96, 4.41, 30.19], [-1.02, 5.06, 29.19], [2.5, 6.0, 29.1], [0.02, 7.99, 27.21], [1.61, 6.39, 27.15], [0.98, 4.45, 26.2], [-0.97, 5.12, 25.26], [2.59, 6.04, 25.2], [0.02, 8.01, 23.2], [1.59, 6.44, 23.29], [1.05, 4.34, 22.24], [-0.79, 4.81, 21.21], [-1.46, 7.82, 20.74], [-1.3, 3.9, 31.02], [0.37, 2.48, 31.14], [-0.33, 0.52, 30.19], [4.17, 7.65, 29.19], [1.21, 2.12, 29.1], [-1.28, 4.11, 27.21], [0.31, 2.51, 27.15], [-0.32, 0.56, 26.2], [4.22, 7.71, 25.28], [1.32, 2.13, 25.19], [-1.14, 4.09, 23.32], [0.43, 2.44, 23.18], [-0.26, 0.64, 22.04], [4.17, 7.53, 21.26], [-2.33, 3.25, 21.29], [3.88, 6.49, 31.02], [-0.93, 11.55, 31.14], [-1.63, 9.59, 30.19], [2.87, 3.76, 29.19], [-0.09, 11.19, 29.1], [3.9, 6.7, 27.21], [-0.98, 11.58, 27.15], [-1.61, 9.63, 26.2], [2.9, 3.77, 25.22], [0.03, 11.24, 25.2], [3.98, 6.76, 23.33], [-0.91, 11.69, 23.28], [-1.57, 9.76, 22.28], [3.02, 3.91, 21.37], [2.6, 6.02, 21.45], [2.59, 2.6, 31.02], [-2.22, 7.66, 31.14], [-2.93, 5.7, 30.19], [-4.9, 6.35, 29.19], [-1.38, 7.3, 29.1], [2.61, 2.81, 27.21], [-2.28, 7.69, 27.15], [-2.91, 5.75, 26.2], [-4.83, 6.4, 25.26], [-1.29, 7.34, 25.16], [2.66, 2.7, 23.18], [-2.17, 7.65, 23.02], [-2.69, 5.73, 21.86], [-4.78, 6.28, 21.27], [1.56, 2.03, 20.8]], "largest_force_eV_per_A": 0.049}, "run_times": ["structure search with the learned potential PET-MAD and D3 (171 atoms): 188 s on 16 vCPUs (AMD EPYC).", "r²SCAN+rVV10 relaxation of a slab in our DFT code, 3 runs (75 to 171 atoms): 56 to 334 s each on 16 vCPUs (AMD EPYC).", "r²SCAN+rVV10 single point of a slab in our DFT code, 3 runs (75 to 171 atoms): 72 to 379 s each on 16 vCPUs (AMD EPYC)."]}